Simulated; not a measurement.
{"property": "energy of a planar fault", "host": "Rh", "host_structure": "fcc", "fault": "intrinsic stacking fault on (1 1 1)", "condition": "+3% of normal strain", "series": ["The intrinsic stacking fault on (1 1 1) in fcc Rh, by normal strain"], "definition": "The energy is the excess over the perfect crystal, for each unit of the fault's area. The strain lies along the normal, with the plane's lattice held. Every functional's energy is at r²SCAN's constant normal stress, and counts the work done against that, which is most of the strain's effect, so their agreement on it says little.", "method": "r²SCAN, with plane waves and PAW, in a periodic cell of 11 atoms with no vacuum, and one fault in its 25 Å. The stacking defines the structure, so none was searched for. The atoms and the cell relaxed along the normal, keeping the threefold symmetry. The plane waves faded out smoothly about a cutoff of 450 eV, with Gaussian smearing of 0.2 eV, and energies are taken to zero width. It was relaxed on 23×23×3 k-points, and its energy is on 41×41×5. The DFT code's search for lower electronic states ran on each final structure, and included magnetic ones. PBEsol, RPBE and LDA repeated it as single points on r²SCAN's structures, at 360, 360 and 360 eV. The structures were scaled by 0.995 for PBEsol, 1.014 for RPBE and 0.988 for LDA, which brings the pure host to that functional's own volume. There is no spin–orbit coupling, and no vibration or temperature. Neighbours are listed out to 3.28 Å, or to 1.22 times the nearest one's distance if that is more.", "known_errors": "Against measured intrinsic faults in eight fcc metals, three of them from compilations, the median error was 7% (11 mJ/m²) in r²SCAN, 9% in PBEsol and 21% in RPBE. Other stackings weren't checked, nor any hcp metal but Co. Cells half as long again moved 14 faults' energies by 1.2 mJ/m² (0.5%) on average, and at most by 9 (2.5%). A metal's expansion is an estimate, corrected by the finer mesh's stress and a guessed stiffness, and can differ by 0.05 Å from its relaxed structure's. The effect of strain or of carriers hasn't been checked against measurements.", "fault_energy_mJ_per_m2": {"r2SCAN": 229, "PBEsol": 209, "RPBE": 175, "LDA": 221}, "agreement": "The methods agree on the sign. They span 54, or 26% of their mean size.", "at_the_fault_r2SCAN": {"energy_for_each_cell_of_the_plane_meV": 89.5, "area_of_that_cell_ang2": 6.26, "on_the_coarser_mesh_mJ_per_m2": 228, "expansion_along_the_normal_ang": 0.02, "layers_by_cubic_or_hexagonal_stacking": "ccccchhcccc", "nearest_inequivalent_atoms": [{"element": "Rh", "height_ang": -3.41, "stacking": "cubic", "neighbours_ang": "6 Rh at 2.688, 3 Rh at 2.736, 3 Rh at 2.743", "bader_charge_e": 0.01}, {"element": "Rh", "height_ang": -1.15, "stacking": "hexagonal", "neighbours_ang": "6 Rh at 2.688, 3 Rh at 2.743, 3 Rh at 2.768", "bader_charge_e": -0.01}]}, "perfect_crystal_r2SCAN": {"space_group": "Fm-3m (225)", "unstrained_cell_to_which_the_indices_refer": {"a_ang": 3.801, "b_ang": 3.801, "c_ang": 3.801, "alpha": 90.0, "beta": 90.0, "gamma": 90.0}, "bulk_modulus_at_fixed_shape_and_sites_GPa": 281, "stress_xx_yy_zz_GPa_tension_positive": [3.9, 3.9, 14.2], "atoms": [{"element": "Rh", "neighbours_ang": "6 Rh at 2.688, 6 Rh at 2.742", "bader_charge_e": 0.0}]}, "structure_r2SCAN": {"space_group": "P-3m1 (164)", "cell_ang": [[2.688, 0.0, 0.0], [1.344, 2.328, 0.0], [0.0, 0.0, 24.888]], "atoms_ang": ["Rh 0.000 0.000 -0.011", "Rh 2.688 1.552 2.250", "Rh 1.344 0.776 4.510", "Rh 0.000 0.000 6.772", "Rh 2.688 1.552 9.025", "Rh 1.344 0.776 11.288", "Rh 2.688 1.552 13.579", "Rh 1.344 0.776 15.841", "Rh 0.000 0.000 18.095", "Rh 2.688 1.552 20.357", "Rh 1.344 0.776 22.617"]}, "run_times": ["r²SCAN relaxation of the perfect crystal, in the DFT code (1 atoms): 13 s on 8 vCPUs (AMD EPYC).", "r²SCAN relaxation of a fault, with single points of it and of the perfect crystal, in the DFT code (11 atoms): 383 s on 16 vCPUs (AMD EPYC).", "PBEsol search for the perfect crystal's volume, in the DFT code (1 atoms): 7 s on 8 vCPUs (AMD EPYC).", "PBEsol single points on r²SCAN's structures, in the DFT code (11 atoms): 99 s on 16 vCPUs (AMD EPYC).", "RPBE search for the perfect crystal's volume, in the DFT code (1 atoms): 8 s on 8 vCPUs (AMD EPYC).", "RPBE single points on r²SCAN's structures, in the DFT code (11 atoms): 103 s on 16 vCPUs (AMD EPYC).", "LDA search for the perfect crystal's volume, in the DFT code (1 atoms): 5 s on 8 vCPUs (AMD EPYC).", "LDA single points on r²SCAN's structures, in the DFT code (11 atoms): 89 s on 16 vCPUs (AMD EPYC)."]}